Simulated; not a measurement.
{"formula": "La2Pt3Al4Sn", "space_group": "P-4m2", "property": "relaxed structure and formation energy", "method": {"name": "r²SCAN", "program": "dft", "known_error": "On alloys and other crystals with few anions or none in our tests, it missed measured formation enthalpies by 0.05 eV per atom and volumes by 1.5% on average. Its competing phases and elements may have used any of our builds. Put on one zero, their energies agreed within 0.13 meV per atom in nine of ten, but about one magnetic run in fifty ended in another state."}, "notes": ["A learned potential took the relaxation's first steps, and DFT finished it. No distortion of lower symmetry was looked for, except any that an order of spins or orbitals brings, so the crystal may be unstable against one.", "The values with spin–orbit coupling rest on a further run, with no atom moved. All the others leave it out.", "The hull is built from a list of measured and predicted phases of these elements, in the same method. Most of those were relaxed by a learned potential and then loosely by DFT, which in a few left the potential's cell as it was.", "In our tests the cohesive energies of 22 transition metals missed by 0.4 eV per atom on average, and a compound carries its elements' errors in proportion.", "The states at the Fermi level are averaged over about 0.1 eV.", "A label such as Pt1 counts that element's sites, in the structure's order.", "The formation energy is relative to double hcp La, fcc Pt, fcc Al and grey Sn.", "Our list of phases has no other structure of this formula, so none was compared.", "r²SCAN puts grey tin, the reference for Sn, about 0.1 eV per atom too far below white tin, the metal (against the real difference in Mehl et al., arXiv:2010.07168). So a metal's formation energy can be about 0.1 eV too high for each Sn atom, as our fit to measured intermetallics also finds, with a wide scatter. That changes its energy above the hull only where elemental Sn is a competing phase."], "structure": {"cell": {"a": 4.377, "c": 10.642}, "sites": [["La", "2g", 0, 0.5, 0.2572], ["Pt", "1a", 0, 0, 0], ["Pt", "2g", 0, 0.5, 0.6228], ["Al", "1c", 0.5, 0.5, 0.5], ["Al", "1d", 0, 0, 0.5], ["Al", "2g", 0, 0.5, 0.8531], ["Sn", "1b", 0.5, 0.5, 0]], "relaxed_in": "r²SCAN", "before_relaxation": {"source": "a calculated one from the Alexandria database", "space_group": "P-4m2", "cell": {"a": 4.381, "c": 10.726}, "sites": [["La", "2g", 0, 0.5, 0.2585], ["Pt", "1a", 0, 0, 0], ["Pt", "2g", 0, 0.5, 0.6228], ["Al", "1c", 0.5, 0.5, 0.5], ["Al", "1d", 0, 0, 0.5], ["Al", "2g", 0, 0.5, 0.8518], ["Sn", "1b", 0.5, 0.5, 0]]}}, "values": {"formation_energy_eV_per_atom": -1.038, "energy_above_hull_meV_per_atom": 71, "cohesive_energy_eV_per_atom": 5.29, "band_gap_eV": 0.0, "states_at_fermi_level_per_eV_per_atom": 0.57, "unenhanced_sommerfeld_coefficient_mJ_per_K2_per_mol_of_atoms": 1.35, "density_g_per_cm3": 8.87, "volume_Å3_per_atom": 20.39, "magnetic_order": "none", "formation_energy_with_spin_orbit_eV_per_atom": -1.029, "band_gap_with_spin_orbit_eV": 0.0, "states_at_fermi_level_with_spin_orbit_per_eV_per_atom": 0.58, "dimensions_of_bonding": 3, "is_polar": false, "nearest_neighbours_Å": {"Pt–Al": 2.45, "Al–Sn": 2.69, "La–Al": 3.31}, "neighbours": {"La": "8 Al (4 at 3.31 and 4 at 3.39 Å), 6 Pt (4 at 3.35 and 2 at 3.50 Å) and 2 Sn at 3.50 Å", "Pt1": "4 Al at 2.69 Å, 4 Sn at 3.10 Å and 4 La at 3.50 Å [distorted cuboctahedron]", "Pt2": "5 Al (1 at 2.45 and 4 at 2.55 Å) and 4 La at 3.35 Å", "Al1 and Al2": "4 Pt at 2.55 Å, 4 Al at 3.10 Å and 4 La at 3.39 Å", "Al3": "3 Pt (1 at 2.45 and 2 at 2.69 Å), 2 Sn at 2.69 Å and 4 La at 3.31 Å", "Sn": "4 Al at 2.69 Å, 4 Pt at 3.10 Å and 4 La at 3.50 Å [distorted cuboctahedron]"}, "lowest_mixture_of_other_formulas": [{"formula": "LaPt3Al5", "space_group": "Pnma", "share_of_atoms": 0.6, "formation_energy_eV_per_atom": -1.117, "structure_is_by_analogy": true}, {"formula": "LaPt2Al2", "space_group": "I4/mmm", "share_of_atoms": 0.167, "formation_energy_eV_per_atom": -1.206, "structure_is_from": "Alexandria"}, {"formula": "LaSn", "space_group": "Cmcm", "share_of_atoms": 0.133, "formation_energy_eV_per_atom": -0.919, "structure_is_from": "the Materials Project"}, {"formula": "LaPtSn", "space_group": "P-62m", "share_of_atoms": 0.1, "formation_energy_eV_per_atom": -1.159, "structure_is_from": "the Materials Project"}], "energy_above_that_mixture_meV_per_atom": 71}, "notes_on_the_results": {"notes": ["No lower state came from starting with parallel or opposed spins."]}, "run_times": {"relaxation_and_ground_state": ["The learned potential PET-MAD, first guess at the structure, which DFT may not use (10 atoms): 14 s on 4 vCPUs (AMD EPYC).", "r²SCAN single point, 8 runs (10 atoms): from 12 s (196 k-points, light settings) to 36 s (192 k-points, spin-polarised, light settings) on 4 vCPUs (AMD EPYC), summing to 3.1 min.", "r²SCAN single point, 4 runs (20 atoms, spin-polarised, light settings): from 16 s to 80 s (both of those: 96 k-points) on 16 vCPUs, summing to 2.2 min.", "r²SCAN relaxation (10 atoms, 196 k-points, 5 steps): 12 s on 16 vCPUs (AMD EPYC).", "r²SCAN single point with band energies (10 atoms, 256 k-points, bands at 121 k-points): 12 s on 16 vCPUs (AMD EPYC).", "r²SCAN single point with density of states (10 atoms, 147 k-points, 1,176-point k-mesh for the density of states): 10 s on 16 vCPUs (AMD EPYC).", "r²SCAN+SOC single point with density of states (10 atoms, 147 k-points, 1,176-point k-mesh for the density of states): 37 s on 16 vCPUs (AMD EPYC).", "Together these used 67 vCPU-minutes."]}}